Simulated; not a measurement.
{"formula": "LiI", "space_group": "Fm-3m", "property": "relaxed structure and ground state", "method": {"name": "rev-vdW-DF2", "program": "VASP 6.6.1", "in_general": "The crystal is relaxed with density functional theory in VASP, a plane-wave PAW code, using rev-vdW-DF2, a nonlocal van der Waals functional, with spin. DFT starts from a learned potential's guess (PET-MAD or PET-OMat) where that lies near the starting structure, and from the starting structure too where the guess goes far. A few collinear magnetic orders are tried wherever a moment survives, and the relaxation keeps the starting symmetry unless such an order lowers it. All this is at 0 K, for perfectly ordered crystals, without zero-point energy, spin–orbit coupling or a Hubbard U. VASP gives the energies, forces and stresses, and our own optimiser moves the atoms and the cell, with the stress corrected for the finite cutoff.", "caveats": ["Spin–orbit coupling, which is left out, may narrow this gap. In our tests on 207 iodides, pooled over methods from PBE and r²SCAN to hybrids and G₀W₀, it took 0.2 eV off the gap in the median, and up to 0.5."]}, "values": {"volume_Å3_per_atom": 26.47, "density_g_per_cm3": 4.2, "formation_energy_eV_per_atom": -1.249, "band_gap_eV": 4.34, "least_direct_gap_eV": 4.35, "magnetic_order": "none"}, "structure": {"cell": {"a": 5.961}, "sites": [["Li", "4a", 0, 0, 0], ["I", "4b", 0.5, 0.5, 0.5]], "relaxed_in": "rev-vdW-DF2", "starting_structure": "a measured one from the Crystallography Open Database", "before_relaxation": {"space_group": "Fm-3m", "cell": {"a": 6}, "sites": [["Li", "4a", 0, 0, 0], ["I", "4b", 0.5, 0.5, 0.5]]}}, "measured": ["Measured at an unlisted temperature: a = 6.000 Å (Wyckoff, Crystal Structures, volume 1, 1963; COD 9008669). The relaxed volume is 1.9% smaller."], "notes_on_the_results": {"notes": ["Relaxed LiI: space group Fm-3m, 2 atoms in the primitive cell, 26.47 Å³ per atom, 4.20 g/cm³", "Neighbours: Li has 6 I at 2.98 Å [LiI₆ octahedron]. I has 6 Li at 2.98 Å.", "Formation energy: −1.249 eV per atom, from bcc Li (space group Im-3m) and solid I₂ (space group Cmce).", "Magnetism: no moments survive from a start with parallel spins.", "Band gap (rev-vdW-DF2): 4.34 eV, indirect, from a point near k = (0.17, 0.17, 0) to Γ. At their nearest, the two edges' k-points lie 0.25 Å⁻¹ apart. The least direct gap is 4.35 eV, at Γ. Spin–orbit coupling, which is left out, may narrow this gap. In our tests on 207 iodides, pooled over methods from PBE and r²SCAN to hybrids and G₀W₀, it took 0.2 eV off the gap in the median, and up to 0.5. Here k is in the reciprocal axes of the conventional cell."]}, "run_times": {"this_calculation": ["VASP, rev-vdW-DF2 single point, 2 runs (2 atoms): 8 s (5×5×5 k-mesh, spin-polarised, light settings) and 10 s (7×7×7 k-mesh) on 16 vCPUs (AMD EPYC).", "The learned potential PET-OMat, finite-difference Hessian to precondition DFT's relaxation (2 atoms): 8 s on 4 vCPUs (Intel Xeon).", "VASP, rev-vdW-DF2 relaxation (2 atoms, 5×5×5 k-mesh, 3 steps): 26 s on 16 vCPUs (AMD EPYC).", "VASP, rev-vdW-DF2 single point with band energies (2 atoms, 6×6×6 k-mesh, bands at 60 k-points): 15 s on 16 vCPUs (AMD EPYC).", "Together these used 16 vCPU-minutes."]}}